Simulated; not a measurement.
{"fragment": "Ti(CH3)F3", "formula": "TiCH3F3", "face": "Al₃Ti(110)", "about": "Part of a network of reactions for the thermal atomic layer deposition of Al3Ti on itself. The slab was cut from the crystal at rev-vdW-DF2's lattice (a = 3.833, c = 8.610 Å), and is 8.1 Å thick, with its lowest 57% of atoms held and Al outermost. In rev-vdW-DF2 it had the lowest surface energy of 23 endings of 9 low-index faces that aren't polar, each in its smallest cell, at chemical potentials midway between those of the film's equilibria with its two neighbouring solids. In rev-vdW-DF2's tests of this slab with Cl, CO and an adatom, a finer k-mesh than the energies' moved an energy of adsorption by up to 0.03 eV (1.9%), a wider cell (where the site was the same) by 0.007 eV (0.5%), and more held layers by 0.07 eV (4.5%), where the percentages are of those energies' mean size.", "method": "Plane-wave PAW DFT. rev-vdW-DF2 made the structures and vibrations, from starts that learned potentials proposed, and r²SCAN+rVV10, optB88-vdW and RPBE are single points on those structures. optB88-vdW is close kin to rev-vdW-DF2, so their agreement shows little, and RPBE has no dispersion, so it binds large fragments too weakly. A star marks what is adsorbed. Each fragment is alone in its cell on a clean face, where a film that grows is crowded and rough. Energies are electronic, with no zero-point energy unless they say so. The slab is Al66Ti18, with its lowest 48 atoms held, in a cell of 1.40 nm² by 25 Å, with a dipole correction. Its k-mesh is 2×2 shifted for structures and 3×3 shifted for energies, which are extrapolated from a Gaussian smearing of 0.2 eV. Each energy had a search for lower electronic states. rev-vdW-DF2's also tested for a magnet, and the other methods have spin only where it found one. Free molecules and solids were relaxed in rev-vdW-DF2 too, in cells and meshes of their own, and each method has one cutoff for them and the slab. Atoms count as bonded within 1.22 times the sum of their covalent radii plus 0.1 Å, and hollows of different stacking aren't told apart. Wavenumbers are with the slab held still, so by the reduced mass the stretch of a bond to one of its atoms is too low, by up to about half where that atom is much the lighter.", "search": "The learned potential PET-MAD relaxed 112 starts, which were made by docking it at random sites. It then tried 96 changes to the lowest. Another learned potential relaxed 144 more starts. DFT relaxed 2 of the proposed structures.", "known_errors": ["Against 9 binding energies of H, O and small molecules on Ru, Rh and Ir, derived from measurements, the mean absolute error was 0.33 eV (29% of the mean size) in rev-vdW-DF2, 0.49 (43%) in r²SCAN+rVV10, 0.33 (29%) in optB88-vdW and 0.29 (25%) in RPBE. In rev-vdW-DF2, all of them were too strong. RPBE's error is mostly that of NH₃ and two alkanes, which it binds too weakly or not at all. In rev-vdW-DF2, 7 differences between them of over 0.2 eV (0.61 on average) were 25% off, and 100% had the right sign. So rev-vdW-DF2 missed our pass mark (0.2 eV and 25%, with differences under 50% off and 85% right in sign). Trends between faces are barely tested. No measured case had a halogen, a precursor or a large ligand, or was on Mo or a compound.", "In all 26 whole reactions that were checked against tabulated enthalpies (of metal halides, carbonyls and RuO₄), all four methods put the way from the gaseous precursor to the film too far uphill, by a mean 1.6 to 1.9 eV a molecule (47% to 57% of the mean size). Their spread doesn't show this error, and how it's shared among the steps is unknown.", "A random 75 early fragments were searched again, about three times as hard and from another seed. In rev-vdW-DF2 that found a state over 0.1 eV lower (3% of a mean formation energy) in 6 of them, by at most 0.8 eV. The larger ones among them had had about 50 to 65 starts on PET-MAD, where later ones have 112."], "first_starts_that_became_something_else_on_PET-MAD": {"Ti(CH3)F2* + F*": 1}, "formation_energy_eV": {"reaction": "Ti(solid) + CH4(g) + 3 HF(g) → Ti(CH3)F3* + 2 H2(g)", "rev-vdW-DF2": -5.8, "r²SCAN+rVV10": -6.29, "optB88-vdW": -6.15, "RPBE": -4.6, "range": "1.69 eV, 30% of their mean size (0.49 eV without RPBE)", "signs": "agree"}, "in_rev-vdW-DF2": {"bonded": "Ti to 4 Al and 1 Ti; C to 1 Al; F to 1 Al (×3)", "bonds_to_the_slab_Å": {"Ti1–Ti(s)": [2.64], "Ti1–Al(s)": [2.78, 2.85, 2.87, 2.88], "C2–Al(s)": [2.18], "F6–Al(s)": [1.87], "F7–Al(s)": [1.86], "F8–Al(s)": [1.87]}, "own_bonds_Å": {"Ti1–C2": 2.29, "C2–H3": 1.12, "C2–H4": 1.1, "C2–H5": 1.1, "Ti1–F6": 2.0, "Ti1–F7": 2.02, "Ti1–F8": 2.0}, "bader_charge_e": -1.95, "bader_charges_e": {"Ti1": 1.27, "C2": -0.71, "H3": -0.01, "H4": 0.02, "H5": 0.03, "F6": -0.85, "F7": -0.86, "F8": -0.85}, "work_function_eV": {"clean": 4.3, "with_it": 4.27}, "d_band_centre_of_the_bonded_atoms_when_clean_eV": 1.23, "largest_move_of_a_slab_atom_Å": 0.14, "poses_and_their_eV_above_it_on_the_structures_mesh": [["Ti to 4 Al and 1 Ti; C to 1 Al; F to 1 Al (×3)", 0.0], ["Ti to 5 Al; C to 1 Al; F to 1 Al (×3)", 0.65]], "structure_Å": "Ti1 0.00 0.00 1.35; C2 -1.48 1.52 2.22; H3 -0.80 1.17 3.04; H4 -2.46 1.05 2.40; H5 -1.57 2.60 2.45; F6 1.34 1.41 1.81; F7 1.31 -1.47 1.81; F8 -1.33 -1.43 1.81; Ti(s) -0.01 -0.02 -1.29; Al(s) -1.43 -2.15 0.08; Al(s) 1.43 2.11 0.08; Al(s) 1.42 -2.16 0.09; Al(s) -1.39 2.06 0.11"}, "run_times": ["a search for a fragment's poses with the learned potential PET-MAD (92 atoms): 888 s on 16 vCPUs (Intel Xeon).", "relaxations with a learned potential, and not DFT (92 atoms): 27 s on one shared H100.", "rev-vdW-DF2 relaxation of a slab, 3 runs (84 to 92 atoms): 22 to 420 s each on 16 vCPUs (AMD EPYC, Intel Xeon).", "rev-vdW-DF2 single point on a slab, with a search for lower electronic states, 3 runs (84 to 92 atoms): 16 to 256 s each on 16 vCPUs (AMD EPYC, Intel Xeon).", "r²SCAN+rVV10 single point on a slab, with a search for lower electronic states, 2 runs (84 to 92 atoms): 87 to 182 s each on 16 vCPUs (AMD EPYC).", "optB88-vdW single point on a slab, with a search for lower electronic states, 2 runs (84 to 92 atoms): 23 to 115 s each on 16 vCPUs (AMD EPYC).", "RPBE single point on a slab, with a search for lower electronic states, 2 runs (84 to 92 atoms): 21 to 37 s each on 16 vCPUs (AMD EPYC).", "rev-vdW-DF2 force constants of an adsorbate by finite differences in the DFT code, 2 runs (92 atoms): 267 to 317 s each on 16 vCPUs (AMD EPYC)."]}